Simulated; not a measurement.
{"formula": "LaY5Mg4", "space_group": "P4/mmm", "property": "Bader charges", "method": {"name": "r²SCAN, with Bader's analysis of the density", "program": "our DFT code", "known_error": "In our tests on over 100 crystals, our DFT code's and VASP's mean charges of an element differed by 0.01 e in the median, and by about 0.3 e at most, in perchlorates, where our DFT code's match a calculation with all the electrons."}, "notes": ["Sites are numbered by element in the order of the structure's list, and are given only where an element's atoms differ by 0.05 e or more.", "A Bader charge is not an oxidation state: in a salt it's usually smaller, and in an alloy it also counts how the atoms share the space.", "Our own script averages the atoms' charges, and gives any maximum of the density on a bond between two like atoms of a non-metal or metalloid to those atoms."], "caution": "Some of these results are doubtful; see the notes after them.", "values": {"mean_charges_e": null}, "structure": {"cell": {"a": 3.785, "c": 20.504}, "sites": [["La", "1a", 0, 0, 0], ["Y", "1d", 0.5, 0.5, 0.5], ["Y", "2h", 0.5, 0.5, 0.1229], ["Y", "2h", 0.5, 0.5, 0.3109], ["Mg", "2g", 0, 0, 0.2171], ["Mg", "2g", 0, 0, 0.4051]], "relaxed_in": "r²SCAN", "starting_structure": "a calculated one from the Alexandria database"}, "ground_state": {"method": "r²SCAN", "program": "our DFT code", "energy_above_hull_meV_per_atom": 18, "magnetic_order": "ferrimagnetic", "kind_of_order_is_decided_in_this_method": false}, "notes_on_the_results": {"notes": ["A run for this analysis departs from the ground state's: a moment differs by 0.20 μB. So one of the two isn't converged, or they are in different states. For that reason its figures, which follow, don't count as the crystal's values.", "Bader charges, in e, as each element's mean: La +0.00, Y +0.79 and Mg −0.99.", "Where an element's atoms differ, their charges by site are: Y1 +1.01, Y2 +0.48 and Y3 +0.99.", "The atoms' regions have mean volumes, in Å³, of: La 37.2, Y 26.0 and Mg 31.6.", "The remaining notes are on the crystal's structure and ground state.", "The magnetic order is undecided, since the lowest states are too close to rank with confidence. DFT often gives a metal weak moments that the real one lacks, so this one's may not be real."]}, "run_times": {"this_property": ["Our DFT code, r²SCAN single point with Bader charges (10 atoms, 324 k-points, spin-polarised): 4.5 min on 16 vCPUs (AMD EPYC)."]}}